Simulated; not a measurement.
{"formula": "La2Ni4CuB4", "space_group": "C2/m", "property": "Bader charges", "method": {"name": "r²SCAN, with Bader's analysis of the density", "program": "our DFT code", "known_error": "In our tests on over 100 crystals, our DFT code's and VASP's mean charges of an element differed by 0.01 e in the median, and by about 0.3 e at most, in perchlorates, where our DFT code's match a calculation with all the electrons."}, "notes": ["Sites are numbered by element in the order of the structure's list, and are given only where an element's atoms differ by 0.05 e or more.", "A Bader charge is not an oxidation state: in a salt it's usually smaller, and in an alloy it also counts how the atoms share the space.", "Our own script averages the atoms' charges, and gives any maximum of the density on a bond between two like atoms of a non-metal or metalloid to those atoms.", "Electrons between the atoms, as in an electride, count as an atom's unless the density has a maximum there."], "values": {"mean_charges_e": {"La": 1.48, "Ni": -0.18, "Cu": -0.26, "B": -0.5}, "charges_of_unlike_sites_e": {"B1": -0.44, "B2": -0.56}, "mean_basin_volumes_Å3": {"La": 20.0, "Ni": 12.6, "Cu": 15.0, "B": 9.0}}, "structure": {"cell": {"a": 9.71, "b": 5.224, "c": 6.726, "beta": 124.07}, "sites": [["La", "4i", 0.264, 0, 0.8402], ["Ni", "8j", 0.0803, 0.2554, 0.3766], ["Cu", "2a", 0, 0, 0], ["B", "4i", 0.2243, 0, 0.3458], ["B", "4i", 0.4043, 0, 0.3617]], "relaxed_in": "r²SCAN", "starting_structure": "a calculated one, made by putting other elements into a structure from the Materials Project or the Crystallography Open Database and relaxing it with the learned potential PET-OMat"}, "ground_state": {"method": "r²SCAN", "program": "our DFT code", "energy_above_hull_meV_per_atom": 6, "magnetic_order": "none"}, "run_times": {"this_property": ["Our DFT code, r²SCAN single point with Bader charges (11 atoms, 600 k-points): 16 s on 16 vCPUs (AMD EPYC)."]}}